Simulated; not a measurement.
{"material": "amorphous Ti₀.₈Zr₀.₂O₂ on SiGe₃", "family": "amorphous insulators on silicon, germanium and other cubic channels", "design": {"channel": "SiGe3", "host": "Ti", "guest": "Zr", "share": 0.2, "nitrogen": 0}, "what": "band alignment of amorphous Ti₀.₈Zr₀.₂O₂ and SiGe₃(001), as the mean of 10 stacks", "method": "A stack is periodic, with two abrupt interfaces on SiGe₃(001), and has no native oxide, interlayer or hydrogen. No fixed charge is added. The insulator has just enough extra anions to take the electrons of the faces' cut bonds. The channel is an unstrained, ordered cell of eight atoms, and not a random alloy. The insulator was melted and quenched between the faces by the learned potential PET-MAD, with every mass set to 25 u, under restraints that keep the channel whole, its back bonds free of anions, the anions apart and the film unpolarised. Then r²SCAN relaxed it for up to about eight steps at one k-point, with the channel's inner planes held, and lined up the two sides by the potentials at their atoms. The insulator's edges are medians over 6 cells of the glass alone, which PET-MAD quenched and r²SCAN relaxed. They are from PBE0 with 1/ε∞ of exact exchange, in one snapshot of PET-MAD's zero-point and 300 K vibrations. The channel's edges are HSE06's at r²SCAN's lattice, with the valence edge raised as spin–orbit coupling raises r²SCAN's. The code is our DFT code, but for the channel's lattice and spin–orbit shift and the glass's ε∞, which are VASP's. VASP is version 6.6.1, in our patched build r9 for the channel, and our patched build r10 for the permittivity. Stacks and cells of the glass are tested by their structures, with limits of our own, and those that fail are left out of the means. A stack fails if no chain of bonds leads through its insulator, if it holds a molecule of N₂, or if it partly crystallised. A cell of the glass fails for either of the last two reasons, and also counts as partly crystallised if neighbouring cations' bond-order vectors q₆ overlap by over 0.5 on average. One with a bond between two anions is also run in r²SCAN on 2×2×2 k-points, and fails unless it has a gap of at least 0.5 eV there. Any that fail several tests are counted under only one. The method's own check against measurements was made without these tests. In 4 of the 6 cells of the glass that count, the conduction edge passes over a different number of empty levels in the snapshot than at rest, so its shift with the vibrations is partly a change of level. PET-MAD gives forces in two ways, as the gradient of its energy and by a quicker direct prediction, which needn't agree with it. The glass alone was quenched with the gradient. The stacks, and the glasses in the method's own check against measurements, were quenched with the direct forces. On average, the middles of the stacks' films are 92% as dense as the glass. In 1 of the 10 stacks that count, the potential bends inside the channel as if that had lost electrons to the film. The optical permittivity is from r²SCAN in VASP.", "check_against_measurements": {"summary": "This method failed its check, against internal photoemission from one group on 12 channels and photoemission from seven groups on silicon. Between channels, a change in the insulator's conduction edge over the channel's valence edge was 0.68 eV off (root mean square), where 0.5 was allowed and predicting no change gives 0.70. A change of insulator was 0.69 eV off for electrons, against 0.64, and 0.87 for holes, against 0.92. Without silica, both were about twice as far off as predicting no change. Against internal photoemission, the conduction edges of insulators other than silica lay 0.5 eV too low on silicon, on average, and 0.5 eV too high on germanium. Barriers for holes were 0.7 eV too high on average, and Al₂O₃'s and HfO₂'s on silicon 0.9 to 2.3 eV too high. Nine of the alloy channels weren't compared, SiGe among them. The channel's gap, which the barrier for electrons subtracts, is unchecked, as are the density, the permittivity and the bonds.", "properties": {}}, "caveats": ["The potential feels no long-range field, and it sets where the ions near the interface end up, and so the interface's dipole. Melting eight pairs again in r²SCAN moved their mean barriers by up to 0.7 eV, and the standard errors leave that out.", "A stack has a gap if r²SCAN gives it over 0.3 eV at its one k-point. The others are averaged in, and the mean is unsound if they are the majority.", "By our own rule, a cell is partly crystallised if its cations' strongest Bragg peak is over half a perfect crystal's. Glassy ones have 0.15 to 0.4 of it, and some lie between.", "The hybrid's gaps of these glasses can miss those of real films by about 2 eV either way. Silica's is 9.9 eV against a measured 8.9 (Afanas'ev and Stesmans, 2000)."], "percent_of_stacks_with_a_gap": 90.0, "channel_gap_ev": 0.817, "values": {"electron_barrier_ev": 0.908, "hole_barrier_ev": 3.147, "insulator_gap_ev": 4.872, "density_g_cm3": 3.674, "optical_permittivity": 4.59}, "standard_errors_of_sampling": {"electron_barrier_ev": 0.059, "hole_barrier_ev": 0.082, "insulator_gap_ev": 0.068, "density_g_cm3": 0.06, "optical_permittivity": 0.087}, "standard_deviation_between_stacks_ev": 0.177, "with_the_glass_edges_from": {"r2scan": {"electron_barrier_ev": 0.205, "hole_barrier_ev": 2.391}, "hse06": {"electron_barrier_ev": 0.737, "hole_barrier_ev": 3.051}, "dielectric_dependent_pbe0_at_rest": {"electron_barrier_ev": 0.994, "hole_barrier_ev": 3.29}}, "tests_of_the_structures": {"stacks": {"calculated": 10, "passed": 10}, "cells_of_the_glass": {"calculated": 6, "passed": 6}}, "definitions": "The barrier for holes is the channel's valence edge less the insulator's, and that for electrons is the insulator's conduction edge less the channel's. By our own rule, the glass's valence edge passes over one filled level for every 20 anions, which in oxides usually puts it 0.2 to 0.7 eV under the highest, and with nitrogen can put it further. Its conduction edge passes over up to as many empty levels that are spread over fewer than ten atoms.", "run_times": ["r²SCAN and HSE06 on the channel's crystal in our DFT code (8 atoms): 227 s on 16 vCPUs (AMD EPYC).", "melt and quench of the insulator on the channel with PET-MAD, 10 runs (224 atoms): 1,045 to 4,092 s each on 16 vCPUs (AMD EPYC).", "r²SCAN relaxation of the stack in our DFT code, 10 runs (224 atoms): 155 to 643 s each on 16 vCPUs (AMD EPYC, Intel Xeon).", "melt, quench and vibrations of the glass with PET-MAD, on its energy's gradient, 6 runs (105 atoms): 2,030 to 4,147 s each on 4 vCPUs (AMD EPYC, Intel Xeon).", "r²SCAN relaxation of the glass in our DFT code, 6 runs (105 atoms): 152 to 513 s each on 16 vCPUs (AMD EPYC, Intel Xeon).", "levels of the glass in our DFT code, once with HSE06 and twice with dielectric-dependent PBE0, 6 runs (105 atoms): 256 to 334 s each on 16 vCPUs (AMD EPYC)."]}